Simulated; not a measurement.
{"material": "amorphous SiO₂/largely crystalline HfO₂ with an oxide layer of 75% Zr and 25% Y", "family": "dipole layers between amorphous silica and largely crystalline hafnia", "design": {"dopant": "Y", "codopant": "Zr", "share": 75}, "added_cations_1e14_per_cm2": {"Y": 1.81, "Zr": 5.44}, "method": "Learned potentials made this structure. NEP89 quenched the two films, and PET-MAD relaxed them, and then, with every mass set to 25 u, melted the middle of the stack at 5000 K, held it at 3200 K for 4.5 ps, cooled it to 1400 K in 9 ps and then to 100 K, and relaxed it. r²SCAN at 500 eV (PAW, Γ point, dipole correction) then relaxed it for up to 12 steps, towards 0.12 eV/Å. Atoms tagged 0 stayed where the potentials put them, and those tagged 2 moved as one body. The undoped stacks' and crystalline oxides' values were calculated beforehand in the DFT code, with the same PAW files. A threshold shift is the vacuum step of a blank, which is the same stack with a layer of HfO₂, less this stack's.", "check_against_measurements": "This method missed its check: for six elements, differences between mean shifts were 0.32 V off, where 0.25 was allowed and predicting no change gives 0.44. That supports a large change's direction, and not its size. The other quantities are unchecked. Measured with Y alone, in other stacks: −0.14 V for 0.1 nm of its oxide, and −0.22 V for 0.7 nm (Zheng et al., IEEE Transactions on Electron Devices, 2022). No measured shift was compared for Zr.", "limits": "There is no silicon channel, gate metal or fixed charge, and the layer was put at the interface by hand. The potentials have no explicit long-range electrostatics. PET-MAD's energies favour large dipoles more than r²SCAN's do, so it probably exaggerates differences between layers. The slab's free faces can set its gap. The melt's height is fixed by an assumed volume for each oxide, which the added thickness mostly repeats.", "note": "This is one small glass. Its step scatters from glass to glass by 0.6 to 1.2 V, depending on the layer, so only the mean of many is a prediction. A state's shares are as the DFT code divides it among the atoms, and another division would give other shares.", "zero_of_the_shifts": "The blank only adds HfO₂ to HfO₂, which should shift nothing, yet its vacuum step lies 0.26 ± 0.05 V from that of the stack with no layer, for an unknown cause. So the zero of these shifts is unsure by about that much, and those from the blank were mostly more negative than the measured ones. This layer's mean shift is negative from the blank and positive from the stack with no layer, so the calculation doesn't show which way it moves a threshold.", "threshold_shift_of_all_cells_V": {"mean": -0.12, "standard_error": 0.061, "cells": 127, "mean_from_the_stack_with_no_layer": 0.141}, "r2SCAN": {"vacuum_step_hafnia_less_silica_eV": -2.241, "slab_gap_eV": 3.951, "highest_filled_state_shares": {"O": 0.95, "Si": 0.02, "Hf": 0.02, "Zr": 0.02, "Y": 0.0}, "lowest_empty_state_shares": {"O": 0.39, "Si": 0.0, "Hf": 0.61, "Zr": 0.01, "Y": 0.0}, "threshold_shift_V": 0.546, "largest_force_left_eV_per_angstrom": 0.083, "dopants": {"Y": {"effective_coordination_number": 4.84, "oxygen_bond_angstrom": 2.272, "share_of_its_oxygens_on_Si": 0.45, "share_of_its_oxygens_on_Hf": 0.64}, "Zr": {"effective_coordination_number": 5.68, "oxygen_bond_angstrom": 2.102, "share_of_its_oxygens_on_Si": 0.23, "share_of_its_oxygens_on_Hf": 0.81}}, "Si_O_Si_bridges": 42, "oxygens_on_one_Si": 12, "O_O_bonds": 0}, "structure_from_the_learned_potentials": {"cell_angstrom": [10.5, 10.5, 29.0], "elements": "O O O O O Si Si O O O O O O O Si O O Si O O O Si Si Si Si O O Si O O O Si O Si O O O O O O O Si O O O Si O Si O O Si Si O O Si O Si O O Si Si O O O Si O Si O O Si O Si O O O O Hf Hf O Hf Hf O O O O O O O O Hf O O Hf Hf O Hf O Hf Hf O O O Hf O Hf Hf O Hf O Hf O O O O Hf O Hf Hf O Hf O Hf O Hf O O O O O O O O O O O O O O O Hf Hf Hf O O O O O Zr O O O Zr O Zr O O O O O O Y O Y Zr Zr Zr O", "tags": "00010000110000011110000101110100111110010010011010111110110100111001111021121221221111122221212221111121122211212212122211121112221211222121211211111111111111111111111", "positions_angstrom": [[8.595, 2.858, 5.212], [7.49, 2.323, 7.522], [4.572, 2.184, 7.806], [1.203, 0.182, 13.004], [8.938, 7.068, 8.463], [7.246, 3.088, 6.113], [4.482, 1.883, 6.217], [7.182, 4.684, 6.395], [10.302, 4.553, 11.582], [2.623, 1.173, 9.254], [0.291, 10.341, 7.876], [3.583, 8.041, 5.76], [9.866, 8.601, 6.17], [5.073, 6.066, 6.324], [10.054, 2.414, 5.814], [8.112, 3.484, 12.192], [2.342, 3.818, 11.495], [4.205, 1.683, 9.297], [4.612, 2.73, 10.465], [5.875, 2.416, 5.533], [7.478, 7.368, 6.362], [3.532, 6.531, 6.364], [8.811, 2.454, 8.444], [2.51, 9.971, 12.323], [6.568, 6.095, 6.898], [8.818, 3.616, 9.535], [9.408, 7.543, 12.278], [8.61, 3.049, 13.672], [2.935, 6.519, 7.884], [3.678, 4.964, 9.645], [10.207, 0.818, 5.476], [3.209, 9.513, 6.348], [8.486, 1.438, 13.859], [8.79, 8.687, 11.294], [4.922, 2.773, 13.43], [2.424, 9.692, 16.183], [8.989, 1.13, 9.356], [2.65, 5.409, 5.55], [6.499, 6.269, 8.52], [2.511, 9.414, 10.722], [4.184, 0.282, 5.972], [2.167, 3.931, 6.091], [1.161, 5.627, 9.812], [8.343, 9.506, 7.989], [10.048, 2.59, 7.424], [7.713, 6.74, 9.518], [4.737, 0.142, 9.574], [9.527, 10.202, 8.886], [8.005, 5.648, 10.661], [0.786, 3.398, 5.388], [3.889, 4.093, 11.001], [4.849, 1.198, 13.141], [9.838, 9.293, 10.199], [3.641, 0.646, 12.214], [1.3, 5.095, 11.381], [2.064, 4.099, 7.726], [3.164, 10.107, 9.389], [2.883, 8.642, 13.228], [1.741, 9.798, 5.752], [8.834, 4.312, 10.986], [8.673, 8.107, 7.194], [3.147, 9.31, 7.95], [1.936, 6.258, 12.281], [0.034, 8.143, 14.666], [9.524, 7.131, 13.837], [3.262, 2.797, 5.686], [2.335, 5.307, 8.796], [7.53, 8.072, 10.449], [8.42, 9.869, 12.291], [7.587, 0.171, 13.389], [7.535, 9.81, 14.799], [0.245, 10.005, 6.286], [3.721, 2.697, 23.722], [2.227, 1.183, 17.888], [1.74, 4.387, 18.328], [1.279, 2.696, 23.782], [3.372, 0.939, 19.714], [2.429, 4.445, 23.356], [8.929, 7.945, 21.768], [8.806, 0.769, 19.687], [10.34, 6.195, 22.258], [8.97, 9.7, 23.718], [10.085, 6.307, 20.0], [10.367, 10.494, 15.932], [9.931, 5.624, 14.021], [7.558, 9.591, 19.838], [6.296, 0.671, 12.594], [8.969, 2.7, 23.72], [6.528, 2.698, 23.775], [2.428, 0.945, 23.355], [6.208, 0.948, 21.957], [4.79, 6.07, 20.146], [7.675, 4.447, 23.349], [3.28, 4.429, 19.719], [1.279, 9.694, 23.781], [10.342, 2.697, 22.252], [8.931, 0.954, 21.764], [3.846, 0.718, 16.127], [0.793, 2.566, 18.351], [4.545, 4.468, 18.13], [2.244, 7.754, 17.812], [2.197, 2.604, 20.006], [2.428, 7.944, 23.358], [2.297, 6.258, 19.876], [9.997, 4.543, 15.716], [5.09, 6.198, 22.248], [6.204, 4.448, 21.958], [7.675, 7.946, 23.35], [7.58, 6.473, 19.449], [5.765, 2.667, 18.193], [3.681, 0.948, 21.77], [10.219, 3.127, 14.026], [6.528, 6.198, 23.773], [3.721, 9.7, 23.727], [8.846, 8.096, 19.49], [3.68, 7.951, 21.771], [3.491, 7.908, 19.644], [7.678, 0.948, 23.347], [0.957, 0.946, 21.966], [10.344, 9.695, 22.251], [9.608, 4.929, 17.786], [8.741, 4.714, 19.576], [3.675, 6.145, 14.631], [5.091, 2.697, 22.249], [7.884, 3.897, 14.872], [4.797, 9.743, 20.13], [7.663, 8.666, 17.42], [0.955, 4.448, 21.97], [1.281, 6.195, 23.788], [3.724, 6.198, 23.724], [10.063, 9.619, 20.178], [6.529, 9.698, 23.776], [10.159, 8.221, 17.778], [10.238, 0.77, 18.342], [8.926, 4.453, 21.765], [3.677, 4.451, 21.768], [8.97, 6.197, 23.729], [7.231, 1.243, 18.487], [0.956, 7.942, 21.969], [5.918, 5.982, 18.332], [5.09, 9.698, 22.252], [9.101, 8.986, 15.98], [4.795, 2.649, 20.048], [6.206, 7.948, 21.959], [5.252, 9.45, 16.462], [2.473, 1.797, 15.128], [0.293, 2.846, 16.437], [3.897, 6.798, 12.812], [4.68, 0.83, 18.129], [4.732, 0.323, 14.484], [8.229, 7.39, 14.86], [6.203, 8.039, 15.312], [9.727, 2.812, 19.883], [6.048, 9.724, 18.358], [6.059, 6.204, 16.313], [4.678, 5.081, 12.029], [2.313, 9.668, 19.563], [5.091, 7.846, 18.431], [7.087, 4.13, 18.625], [0.916, 5.927, 16.21], [2.117, 7.624, 15.316], [5.167, 2.591, 16.296], [5.432, 4.231, 14.845], [1.221, 9.781, 17.801], [0.914, 6.233, 18.25], [0.706, 1.352, 14.602], [5.608, 7.712, 13.527]]}, "structure_after_r2SCAN": {"cell_angstrom": [10.5, 10.5, 29.0], "elements": "O O O O O Si Si O O O O O O O Si O O Si O O O Si Si Si Si O O Si O O O Si O Si O O O O O O O Si O O O Si O Si O O Si Si O O Si O Si O O Si Si O O O Si O Si O O Si O Si O O O O Hf Hf O Hf Hf O O O O O O O O Hf O O Hf Hf O Hf O Hf Hf O O O Hf O Hf Hf O Hf O Hf O O O O Hf O Hf Hf O Hf O Hf O Hf O O O O O O O O O O O O O O O Hf Hf Hf O O O O O Zr O O O Zr O Zr O O O O O O Y O Y Zr Zr Zr O", "tags": "00010000110000011110000101110100111110010010011010111110110100111001111021121221221111122221212221111121122211212212122211121112221211222121211211111111111111111111111", "positions_angstrom": [[8.595, 2.858, 5.212], [7.49, 2.323, 7.522], [4.572, 2.184, 7.806], [0.779, 0.091, 12.772], [8.938, 7.068, 8.463], [7.246, 3.088, 6.113], [4.482, 1.883, 6.217], [7.182, 4.684, 6.395], [10.186, 4.461, 11.514], [2.532, 1.22, 9.14], [0.291, 10.341, 7.876], [3.583, 8.041, 5.76], [9.866, 8.601, 6.17], [5.073, 6.066, 6.324], [10.054, 2.414, 5.814], [7.869, 3.397, 11.957], [2.221, 3.766, 11.47], [4.12, 1.698, 9.268], [4.504, 2.75, 10.433], [5.875, 2.416, 5.533], [7.478, 7.368, 6.362], [3.532, 6.531, 6.364], [8.811, 2.454, 8.444], [2.121, 9.96, 12.108], [6.568, 6.095, 6.898], [8.753, 3.694, 9.427], [9.255, 7.504, 12.14], [8.211, 2.916, 13.454], [2.935, 6.519, 7.884], [3.627, 5.052, 9.775], [10.207, 0.818, 5.476], [3.209, 9.513, 6.348], [7.887, 1.367, 13.723], [8.672, 8.705, 11.224], [4.727, 2.606, 13.146], [1.913, 9.637, 15.837], [9.006, 1.143, 9.366], [2.65, 5.409, 5.55], [6.499, 6.269, 8.52], [2.236, 9.4, 10.529], [4.184, 0.282, 5.972], [2.167, 3.931, 6.091], [1.133, 5.616, 9.806], [8.343, 9.506, 7.989], [10.048, 2.59, 7.424], [7.695, 6.756, 9.494], [4.598, 0.159, 9.618], [9.527, 10.202, 8.886], [7.934, 5.679, 10.662], [0.786, 3.398, 5.388], [3.783, 4.061, 11.073], [4.525, 1.046, 12.872], [9.791, 9.311, 10.214], [3.214, 0.668, 12.017], [1.171, 5.034, 11.361], [2.064, 4.099, 7.726], [3.038, 10.152, 9.326], [2.537, 8.649, 12.998], [1.741, 9.798, 5.752], [8.717, 4.303, 10.905], [8.673, 8.107, 7.194], [3.147, 9.31, 7.95], [1.739, 6.151, 12.38], [-0.424, 7.961, 14.571], [9.1, 6.999, 13.659], [3.262, 2.797, 5.686], [2.335, 5.307, 8.796], [7.436, 8.12, 10.341], [8.23, 9.829, 12.256], [7.154, 0.02, 13.213], [7.022, 9.684, 14.62], [0.245, 10.005, 6.286], [3.116, 2.559, 23.418], [1.706, 1.043, 17.605], [1.16, 4.251, 18.095], [0.674, 2.558, 23.479], [2.836, 0.794, 19.405], [1.823, 4.308, 23.053], [8.324, 7.807, 21.464], [8.253, 0.623, 19.39], [9.735, 6.057, 21.954], [8.364, 9.563, 23.414], [9.542, 6.17, 19.705], [9.856, 10.333, 15.694], [9.438, 5.473, 13.802], [6.992, 9.457, 19.583], [5.898, 0.385, 12.291], [8.364, 2.562, 23.417], [5.922, 2.56, 23.471], [1.822, 0.807, 23.052], [5.603, 0.81, 21.653], [4.22, 5.926, 19.851], [7.069, 4.309, 23.046], [2.73, 4.3, 19.412], [0.674, 9.556, 23.477], [9.737, 2.559, 21.948], [8.326, 0.816, 21.461], [3.399, 0.619, 15.82], [0.275, 2.403, 18.123], [4.009, 4.321, 17.836], [1.759, 7.67, 17.48], [1.656, 2.451, 19.736], [1.823, 7.806, 23.054], [1.747, 6.155, 19.548], [9.631, 4.395, 15.48], [4.485, 6.06, 21.944], [5.599, 4.31, 21.654], [7.07, 7.809, 23.046], [7.039, 6.311, 19.18], [5.25, 2.525, 17.9], [3.076, 0.81, 21.467], [9.814, 2.936, 13.8], [5.923, 6.06, 23.47], [3.116, 9.562, 23.424], [8.28, 7.958, 19.184], [3.074, 7.814, 21.467], [2.955, 7.786, 19.326], [7.072, 0.81, 23.044], [0.351, 0.809, 21.663], [9.738, 9.557, 21.948], [9.093, 4.85, 17.45], [8.227, 4.592, 19.258], [3.7, 6.67, 14.527], [4.485, 2.559, 21.945], [7.488, 3.795, 14.631], [4.235, 9.606, 19.823], [7.188, 8.514, 17.233], [0.349, 4.31, 21.667], [0.676, 6.057, 23.485], [3.119, 6.06, 23.421], [9.487, 9.471, 19.886], [5.924, 9.56, 23.472], [9.666, 8.052, 17.524], [9.718, 0.62, 18.085], [8.32, 4.315, 21.462], [3.072, 4.314, 21.464], [8.364, 6.059, 23.426], [6.699, 1.087, 18.186], [0.351, 7.804, 21.665], [5.4, 5.821, 18.047], [4.485, 9.56, 21.948], [8.56, 8.841, 15.742], [4.247, 2.506, 19.751], [5.601, 7.811, 21.655], [4.767, 9.265, 16.18], [2.066, 1.729, 14.852], [-0.156, 2.663, 16.198], [3.723, 6.94, 12.561], [4.161, 0.694, 17.821], [4.35, 0.202, 14.226], [7.733, 7.285, 14.56], [5.608, 7.834, 14.98], [9.173, 2.678, 19.6], [5.526, 9.58, 18.075], [5.709, 6.012, 16.068], [4.492, 5.02, 12.21], [1.76, 9.535, 19.268], [4.58, 7.689, 18.149], [6.575, 3.974, 18.336], [0.591, 5.731, 15.922], [1.719, 7.562, 15.015], [4.738, 2.467, 15.996], [5.224, 4.089, 14.529], [0.704, 9.653, 17.48], [0.405, 6.146, 17.94], [0.294, 1.192, 14.419], [5.413, 7.843, 13.024]]}, "run_times": ["melt and quench of 2 cells with the learned potential PET-MAD, 64 runs (167 atoms): 2,131 to 6,857 s each on 4 vCPUs (AMD EPYC, Intel Xeon).", "r²SCAN relaxation, 127 runs (167 atoms): 118 to 1,053 s each on 16 vCPUs (AMD EPYC, Intel Xeon).", "HSE06 single point, 4 runs (167 atoms): 379 to 1,100 s each on 16 vCPUs (AMD EPYC)."]}